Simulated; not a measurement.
{"formula": "Rb3IrO4", "space_group": "I4/mmm", "property": "band gap", "method": {"name": "HSE06, without phonons or spin–orbit coupling", "program": "The DFT code (and the DFT code for the ground state's spin–orbit coupling)", "known_error": "In our one test on a magnet of a 4d or 5d metal HSE06's gap was about 2 eV wider than the measured one, and in 44 magnetic insulators of 3d metals it missed by 0.7 eV on average."}, "notes": ["Whether the gap is direct is judged in the zone of the magnetic cell, which is twice as large as the crystal's primitive cell and folds its bands.", "Spin–orbit coupling, which is left out, may change this gap.", "An atomic sphere holds only a third to three quarters of a 4d or 5d ion's spin.", "The remaining notes are on the crystal's structure and ground state.", "The magnetic orders were compared without spin–orbit coupling, which is strong on Ir, and can change which is lowest.", "r²SCAN can choose the wrong magnetic order, or give one to a crystal that really has none."], "caution": "Some of these results are doubtful; see the notes after them.", "structure": {"cell": {"a": 6.542, "c": 7.416}, "sites": [["Rb", "2a", 0, 0, 0], ["Rb", "4d", 0, 0.5, 0.25], ["Ir", "2b", 0, 0, 0.5], ["O", "8h", 0.2999, 0.2999, 0]], "relaxed_in": "r²SCAN", "starting_structure": "a calculated one, made by putting other elements into a structure from the Materials Project or the Crystallography Open Database and relaxing it with the learned potential PET-OMat"}, "values": {"band_gap_eV": 1.74, "gap_type": "indirect", "least_direct_gap_eV": 1.78, "band_gap_with_spin_orbit_eV": null, "sizes_of_the_largest_moments_within_atomic_spheres_μB": {"Ir": 0.69, "O": 0.22}}, "ground_state": {"method": "r²SCAN", "program": "The DFT code, and the DFT code for spin–orbit coupling, in r²SCAN's locally collinear form", "energy_above_hull_meV_per_atom": 0, "band_gap_eV": 0.53, "band_gap_with_spin_orbit_eV": 0.49, "magnetic_order": "antiferromagnetic", "kind_of_order_is_decided_in_this_method": false}, "notes_on_the_results": {"notes": ["HSE06 can hold up moments and open a false gap in a compound of a 4d or 5d metal that is really a metal, as many ruthenates and molybdates are.", "HSE06 with spin–orbit coupling isn't set up here for magnets. The change that the coupling makes in r²SCAN would leave a gap of 1.71 eV, but what it does to this partly filled shell there needn't hold in HSE06.", "The remaining notes are on the crystal's structure and ground state.", "The magnetic order is undecided, since the lowest states are too close to rank with confidence.", "The gap depends on the order: in r²SCAN and on the same k-points, another state, with a net moment of 2.0 μB per formula unit, has a gap that is 0.18 eV narrower.", "The two runs' gaps are 0.51 eV with the coupling and 0.55 eV without it, and the gap that is given adds that change to the ground state's own.", "With spin–orbit coupling, Ir's spin density can point many ways within each atom, and r²SCAN has no unique form for that. The run with it takes the locally collinear form, which follows the spin's direction at each point. The gap and Ir's spin can depend strongly on that choice, and on the code. The projected form, which is the DFT code's default and takes only the spin along one axis, tends to give narrower gaps, and the multicollinear form wider ones. None is known to be the most accurate."]}, "run_times": {"this_property": ["HSE06 single point with band energies (16 atoms, 30 k-points, bands at 4 k-points, spin-polarised): 45 s on 16 vCPUs (AMD EPYC)."]}}